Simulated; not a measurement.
{"formula": "HfZr2RhAu2Al3", "space_group": "Amm2", "property": "plasma frequency and Fermi velocity", "method": {"name": "r²SCAN", "program": "The DFT code and BoltzTraP2 26.3.1", "known_error": "In our tests on 28 metals, its plasma frequencies missed the measured ones by 13% in the median and were mostly too high, most of all in the magnets Fe and FeSn, at 1.7 and 2.6 times the measured."}, "notes": ["BoltzTraP2 interpolated the bands from 230 irreducible k-points. The sums over the Fermi surface are at 300 K, without spin–orbit coupling. The plasma frequency is Drude's, unscreened. All electrons are taken to have one mean free path λ, which isn't calculated. Correlations that make electrons heavier are left out."], "values": {"plasma_frequency_eV": 2.84, "rms_fermi_velocity_1e5_m_per_s": 3.76, "resistivity_times_mean_free_path_1e-16_ohm_m2": 25.5, "lowest_plasma_frequency_eV": 2.05, "highest_plasma_frequency_eV": 3.93, "resistivity_times_mean_free_path_along_best_axis_1e-16_ohm_m2": 12.5, "resistivity_times_mean_free_path_along_worst_axis_1e-16_ohm_m2": 54.5}, "structure": {"cell": {"a": 4.115, "b": 11.615, "c": 6.759}, "sites": [["Hf", "2a", 0, 0, 0], ["Zr", "4d", 0, 0.205, 0.3875], ["Rh", "2a", 0, 0, 0.5973], ["Au", "4e", 0.5, 0.1648, 0.0915], ["Al", "2b", 0.5, 0, 0.3541], ["Al", "4e", 0.5, 0.1204, 0.7119]], "relaxed_in": "r²SCAN", "starting_structure": "a calculated one from the Open Quantum Materials Database"}, "ground_state": {"method": "r²SCAN", "program": "dft", "energy_above_hull_meV_per_atom": 0, "magnetic_order": "none"}, "notes_on_the_results": {"notes": ["The plasma frequency is 3.93 eV along a, 2.12 along c and 2.05 along b, with a root mean square of 2.84. On their own k-mesh, these sums have 0.39 states per eV and atom at the Fermi level.", "The resistivity times λ is 12.5 × 10⁻¹⁶ Ω m² along a, 51.8 along c and 54.5 along b, with a harmonic mean of 25.5."]}, "run_times": {"this_property": ["r²SCAN single point with band energies (9 atoms, 288 k-points, bands at 92 k-points): 27 s on 4 vCPUs (AMD EPYC).", "r²SCAN single point with band energies, 2 runs (9 atoms, 288 k-points): 12 s (bands at 230 k-points) and 18 s (bands at 320 k-points) on 16 vCPUs (AMD EPYC).", "BoltzTraP2, band interpolation and Boltzmann transport, 2 runs (9 atoms, 5 bands): 4 s (92 irreducible k-points) and 4 s (230 irreducible k-points) on 4 vCPUs (AMD EPYC).", "Together these used 10 vCPU-minutes."]}}